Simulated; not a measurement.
{"material": "amorphous SiO₂/largely crystalline HfO₂ with an oxide layer of 75% Ba and 25% Y", "family": "dipole layers between amorphous silica and largely crystalline hafnia", "design": {"dopant": "Ba", "codopant": "Y", "share": 25}, "added_cations_1e14_per_cm2": {"Ba": 5.44, "Y": 1.81}, "method": "Learned potentials made this structure. NEP89 quenched the two films, and PET-MAD relaxed them, and then, with every mass set to 25 u, melted the middle of the stack at 5000 K, held it at 3200 K for 4.5 ps, cooled it to 1400 K in 9 ps and then to 100 K, and relaxed it. r²SCAN at 500 eV (PAW, Γ point, dipole correction) then relaxed it for up to 12 steps, towards 0.12 eV/Å. Atoms tagged 0 stayed where the potentials put them, and those tagged 2 moved as one body. The undoped stacks' and crystalline oxides' values were calculated beforehand in the DFT code, with the same PAW files. A threshold shift is the vacuum step of a blank, which is the same stack with a layer of HfO₂, less this stack's.", "check_against_measurements": "This method missed its check: for six elements, differences between mean shifts were 0.32 V off, where 0.25 was allowed and predicting no change gives 0.44. That supports a large change's direction, and not its size. The other quantities are unchecked. No measured shift was compared for Ba. Measured with Y alone, in other stacks: −0.14 V for 0.1 nm of its oxide, and −0.22 V for 0.7 nm (Zheng et al., IEEE Transactions on Electron Devices, 2022).", "limits": "There is no silicon channel, gate metal or fixed charge, and the layer was put at the interface by hand. The potentials have no explicit long-range electrostatics. PET-MAD's energies favour large dipoles more than r²SCAN's do, so it probably exaggerates differences between layers. The slab's free faces can set its gap. The melt's height is fixed by an assumed volume for each oxide, which the added thickness mostly repeats.", "note": "This is one small glass. Its step scatters from glass to glass by 0.6 to 1.2 V, depending on the layer, so only the mean of many is a prediction. A state's shares are as the DFT code divides it among the atoms, and another division would give other shares.", "zero_of_the_shifts": "The blank only adds HfO₂ to HfO₂, which should shift nothing, yet its vacuum step lies 0.26 ± 0.05 V from that of the stack with no layer, for an unknown cause. So the zero of these shifts is unsure by about that much, and those from the blank were mostly more negative than the measured ones.", "threshold_shift_of_all_cells_V": {"mean": -1.22, "standard_error": 0.086, "cells": 128, "mean_from_the_stack_with_no_layer": -0.955}, "r2SCAN": {"vacuum_step_hafnia_less_silica_eV": -0.994, "slab_gap_eV": 4.113, "highest_filled_state_shares": {"O": 0.94, "Si": 0.0, "Hf": 0.03, "Y": 0.01, "Ba": 0.02}, "lowest_empty_state_shares": {"O": 0.49, "Si": 0.04, "Hf": 0.04, "Y": 0.01, "Ba": 0.43}, "threshold_shift_V": -0.004, "largest_force_left_eV_per_angstrom": 0.096, "dopants": {"Ba": {"effective_coordination_number": 5.27, "oxygen_bond_angstrom": 2.709, "share_of_its_oxygens_on_Si": 0.5, "share_of_its_oxygens_on_Hf": 0.54}, "Y": {"effective_coordination_number": 4.53, "oxygen_bond_angstrom": 2.212, "share_of_its_oxygens_on_Si": 0.62, "share_of_its_oxygens_on_Hf": 0.25}}, "Si_O_Si_bridges": 42, "oxygens_on_one_Si": 12, "O_O_bonds": 0}, "structure_from_the_learned_potentials": {"cell_angstrom": [10.5, 10.5, 30.0], "elements": "O O Si Si Si Si O Si O O O Si O O O O O O O O Si Si Si Si O O O O O O O Si O O O O O O Si O Si O O O Si Si Si Si O O Si Si Si O O O Si O O O O O O Si Si Si O O O O O O Hf O O O Hf O Hf O O Hf Hf O Hf O O O O Hf O Hf Hf O O O O O O O O O O O O O O O O Hf O O Hf Hf O Hf O O O O Hf Hf Hf O Hf Hf Hf Hf O O O O O O Hf O O O O Hf Hf O O Hf O O Y Y Ba O O O Ba O O Ba Ba Ba O Ba O", "tags": "01000011111001110101001001000010001001101101101111101111101100010011000011211122222122212221112211222121211111121222211212121221121122211211212111111111111111111", "positions_angstrom": [[1.488, 1.186, 7.119], [5.535, 4.039, 12.796], [5.208, 3.607, 6.463], [2.001, 6.512, 8.684], [0.108, 1.765, 7.813], [2.524, 10.424, 6.893], [10.037, 3.087, 11.504], [7.396, 0.307, 12.27], [3.823, 1.019, 10.534], [4.581, 5.39, 10.166], [7.011, 1.872, 12.158], [10.142, 4.735, 8.113], [2.964, 9.984, 8.412], [9.705, 8.206, 10.269], [4.794, 9.219, 9.877], [8.179, 10.343, 13.615], [0.076, 7.246, 5.319], [1.629, 6.439, 14.57], [6.92, 10.474, 6.332], [8.015, 7.954, 15.065], [5.449, 0.636, 6.665], [6.545, 5.991, 6.605], [7.457, 3.585, 17.15], [3.738, 6.014, 6.328], [5.057, 3.62, 8.079], [6.402, 3.668, 10.184], [7.717, 6.801, 5.849], [5.443, 2.107, 5.986], [2.614, 6.814, 5.495], [1.752, 9.341, 5.961], [3.024, 6.082, 12.408], [5.653, 4.68, 9.143], [9.348, 0.839, 7.304], [1.266, 7.563, 7.688], [0.345, 3.164, 18.941], [9.539, 5.99, 7.293], [3.376, 6.123, 7.913], [2.555, 7.065, 10.098], [9.333, 4.447, 11.046], [9.103, 8.836, 6.434], [5.714, 8.735, 11.053], [0.363, 1.812, 9.407], [10.342, 3.314, 7.333], [0.587, 0.458, 11.662], [6.607, 3.422, 11.794], [9.23, 7.217, 6.249], [3.774, 6.48, 11.013], [8.911, 8.966, 14.199], [4.911, 7.47, 11.69], [9.178, 4.504, 9.429], [0.636, 1.947, 11.036], [4.172, 0.146, 9.29], [2.158, 7.239, 13.306], [7.958, 4.419, 11.951], [7.134, 8.084, 10.603], [10.0, 5.858, 11.539], [10.12, 7.478, 11.676], [7.96, 9.428, 8.529], [2.016, 2.518, 11.676], [8.256, 10.41, 10.944], [6.523, 4.466, 6.037], [3.907, 4.44, 5.9], [3.986, 0.092, 6.146], [8.336, 9.066, 10.045], [1.427, 7.761, 6.071], [8.323, 10.082, 7.102], [7.474, 2.318, 16.226], [8.896, 4.416, 17.198], [5.176, 6.732, 6.138], [1.083, 5.178, 8.724], [6.45, 5.825, 8.255], [5.37, 0.556, 8.285], [7.431, 1.805, 20.565], [5.318, 9.389, 17.283], [7.453, 4.292, 22.858], [6.058, 4.458, 17.166], [5.887, 9.709, 19.104], [9.247, 8.184, 20.909], [7.454, 8.072, 24.237], [0.458, 6.826, 22.656], [3.953, 4.297, 22.868], [5.704, 5.408, 23.142], [3.952, 8.075, 24.243], [3.946, 5.696, 18.924], [5.704, 0.164, 23.15], [0.454, 4.296, 22.868], [9.203, 1.526, 24.63], [9.15, 2.955, 20.77], [2.202, 1.531, 24.637], [3.953, 2.827, 24.261], [5.704, 1.528, 24.628], [0.528, 7.082, 20.46], [7.439, 7.076, 20.53], [0.248, 0.475, 18.99], [2.204, 9.224, 24.674], [2.203, 3.976, 24.681], [10.318, 9.334, 14.92], [7.602, 8.44, 18.986], [9.2, 3.972, 24.679], [0.456, 9.55, 22.858], [3.946, 1.578, 22.674], [5.754, 0.405, 20.981], [2.202, 6.781, 24.621], [2.235, 2.93, 20.54], [7.452, 1.574, 22.672], [9.281, 5.706, 20.983], [7.442, 3.152, 18.83], [2.329, 8.448, 17.108], [7.448, 5.645, 19.192], [5.657, 4.399, 19.304], [7.547, 0.466, 19.028], [3.941, 6.826, 22.657], [9.18, 9.633, 19.513], [0.455, 8.074, 24.242], [5.706, 9.22, 24.669], [2.204, 0.17, 23.155], [7.454, 9.546, 22.851], [5.643, 5.657, 21.011], [0.199, 8.451, 18.815], [3.952, 9.551, 22.858], [2.004, 9.773, 18.646], [0.453, 2.827, 24.262], [3.906, 1.691, 20.511], [9.205, 6.776, 24.609], [0.494, 1.807, 20.553], [9.203, 5.407, 23.141], [2.203, 5.414, 23.146], [3.844, 6.888, 20.593], [5.718, 2.932, 20.733], [5.706, 3.973, 24.68], [4.076, 3.056, 18.841], [2.126, 0.447, 20.971], [5.702, 6.779, 24.608], [0.455, 1.578, 22.675], [7.453, 2.825, 24.258], [2.157, 5.719, 21.013], [9.189, 0.438, 21.071], [9.202, 9.217, 24.667], [0.465, 5.706, 18.952], [9.238, 4.444, 19.365], [9.205, 0.164, 23.151], [3.936, 0.216, 19.085], [7.452, 6.82, 22.654], [2.206, 4.233, 18.847], [6.018, 9.863, 12.194], [9.076, 8.002, 12.806], [1.942, 9.754, 15.331], [2.651, 0.315, 12.225], [10.431, 6.817, 16.561], [2.384, 8.175, 20.121], [5.481, 8.093, 20.27], [2.045, 0.556, 17.059], [2.96, 3.69, 13.623], [2.991, 8.592, 13.672], [1.083, 7.836, 12.209], [4.475, 7.147, 16.718], [10.492, 2.14, 16.65], [4.539, 1.562, 16.674], [2.851, 1.01, 14.268], [6.919, 6.38, 13.341], [2.089, 3.939, 16.956]]}, "structure_after_r2SCAN": {"cell_angstrom": [10.5, 10.5, 30.0], "elements": "O O Si Si Si Si O Si O O O Si O O O O O O O O Si Si Si Si O O O O O O O Si O O O O O O Si O Si O O O Si Si Si Si O O Si Si Si O O O Si O O O O O O Si Si Si O O O O O O Hf O O O Hf O Hf O O Hf Hf O Hf O O O O Hf O Hf Hf O O O O O O O O O O O O O O O O Hf O O Hf Hf O Hf O O O O Hf Hf Hf O Hf Hf Hf Hf O O O O O O Hf O O O O Hf Hf O O Hf O O Y Y Ba O O O Ba O O Ba Ba Ba O Ba O", "tags": "01000011111001110101001001000010001001101101101111101111101100010011000011211122222122212221112211222121211111121222211212121221121122211211212111111111111111111", "positions_angstrom": [[1.488, 1.186, 7.119], [5.409, 4.113, 12.723], [5.208, 3.607, 6.463], [2.001, 6.512, 8.684], [0.108, 1.765, 7.813], [2.524, 10.424, 6.893], [9.955, 3.114, 11.519], [7.295, 0.379, 12.213], [3.849, 1.063, 10.507], [4.567, 5.394, 10.152], [6.914, 1.937, 12.151], [10.142, 4.735, 8.113], [2.964, 9.984, 8.412], [9.662, 8.254, 10.278], [4.741, 9.208, 9.89], [8.072, 10.437, 13.564], [0.076, 7.246, 5.319], [1.797, 6.691, 14.591], [6.92, 10.474, 6.332], [7.826, 8.094, 15.028], [5.449, 0.636, 6.665], [6.545, 5.991, 6.605], [6.451, 3.818, 16.687], [3.738, 6.014, 6.328], [5.057, 3.62, 8.079], [6.409, 3.675, 10.163], [7.717, 6.801, 5.849], [5.443, 2.107, 5.986], [2.614, 6.814, 5.495], [1.752, 9.341, 5.961], [2.991, 6.192, 12.394], [5.653, 4.68, 9.143], [9.348, 0.839, 7.304], [1.266, 7.563, 7.688], [-0.744, 3.348, 18.512], [9.539, 5.99, 7.293], [3.376, 6.123, 7.913], [2.559, 7.085, 10.087], [9.244, 4.469, 11.038], [9.103, 8.836, 6.434], [5.687, 8.739, 11.057], [0.317, 1.823, 9.409], [10.342, 3.314, 7.333], [0.568, 0.553, 11.71], [6.52, 3.481, 11.782], [9.23, 7.217, 6.249], [3.786, 6.501, 10.998], [8.733, 9.013, 14.085], [4.939, 7.451, 11.698], [9.152, 4.513, 9.416], [0.588, 2.011, 11.029], [4.172, 0.146, 9.29], [2.148, 7.416, 13.215], [7.879, 4.468, 11.967], [7.102, 8.132, 10.574], [9.944, 5.862, 11.521], [9.992, 7.478, 11.673], [7.96, 9.428, 8.529], [1.97, 2.644, 11.587], [8.19, 10.48, 10.912], [6.523, 4.466, 6.037], [3.907, 4.44, 5.9], [3.986, 0.092, 6.146], [8.298, 9.111, 10.049], [1.427, 7.761, 6.071], [8.323, 10.082, 7.102], [6.547, 2.579, 15.718], [7.844, 4.686, 16.734], [5.176, 6.732, 6.138], [1.083, 5.178, 8.724], [6.45, 5.825, 8.255], [5.37, 0.556, 8.285], [6.35, 1.961, 20.117], [4.314, 9.658, 16.816], [6.337, 4.454, 22.409], [5.007, 4.631, 16.636], [4.79, 9.871, 18.701], [8.136, 8.366, 20.465], [6.338, 8.235, 23.788], [-0.658, 6.989, 22.207], [2.838, 4.46, 22.419], [4.588, 5.571, 22.692], [2.836, 8.238, 23.794], [2.862, 5.85, 18.492], [4.588, 0.327, 22.701], [-0.662, 4.459, 22.418], [8.087, 1.69, 24.181], [8.028, 3.145, 20.3], [1.087, 1.694, 24.188], [2.837, 2.99, 23.812], [4.588, 1.692, 24.178], [-0.575, 7.278, 20.062], [6.34, 7.228, 20.086], [-0.899, 0.678, 18.528], [1.088, 9.387, 24.225], [1.088, 4.139, 24.231], [10.173, 9.336, 14.704], [6.492, 8.594, 18.558], [8.084, 4.135, 24.23], [-0.66, 9.713, 22.408], [2.83, 1.741, 22.225], [4.689, 0.564, 20.555], [1.086, 6.944, 24.172], [1.13, 3.058, 20.125], [6.336, 1.737, 22.223], [8.134, 5.885, 20.532], [6.343, 3.322, 18.324], [1.599, 8.609, 17.031], [6.318, 5.81, 18.73], [4.564, 4.56, 18.874], [6.424, 0.644, 18.555], [2.826, 6.989, 22.208], [8.084, 9.783, 19.038], [-0.66, 8.237, 23.793], [4.59, 9.382, 24.22], [1.088, 0.332, 22.706], [6.338, 9.709, 22.402], [4.536, 5.801, 20.568], [-0.826, 8.638, 18.432], [2.836, 9.714, 22.408], [0.946, 9.998, 18.397], [-0.663, 2.99, 23.813], [2.827, 1.879, 20.072], [8.089, 6.94, 24.16], [-0.648, 1.982, 20.095], [8.088, 5.57, 22.692], [1.087, 5.577, 22.697], [2.724, 7.047, 20.161], [4.642, 3.095, 20.279], [4.591, 4.136, 24.231], [2.98, 3.234, 18.413], [0.989, 0.582, 20.467], [4.586, 6.942, 24.159], [-0.661, 1.742, 22.226], [6.338, 2.988, 23.809], [1.067, 5.832, 20.555], [8.067, 0.599, 20.607], [8.086, 9.38, 24.218], [-0.616, 5.881, 18.586], [8.165, 4.649, 18.9], [8.089, 0.326, 22.701], [2.906, 0.365, 18.737], [6.336, 6.983, 22.204], [1.13, 4.41, 18.489], [5.948, 9.913, 12.156], [8.884, 7.958, 12.767], [1.686, 9.915, 15.252], [2.657, 0.431, 12.203], [10.12, 6.92, 16.232], [1.25, 8.35, 19.877], [4.356, 8.219, 19.781], [1.081, 0.744, 16.784], [2.712, 3.848, 13.604], [2.898, 8.834, 13.453], [0.939, 7.835, 12.218], [3.745, 7.22, 16.41], [9.567, 2.276, 16.196], [4.066, 1.692, 16.338], [2.707, 1.199, 14.208], [6.756, 6.232, 13.64], [0.908, 4.314, 16.578]]}, "run_times": ["melt and quench of 2 cells with the learned potential PET-MAD, 64 runs (161 atoms): 1,936 to 6,638 s each on 4 vCPUs (AMD EPYC, Intel Xeon).", "r²SCAN relaxation, 128 runs (161 atoms): 107 to 960 s each on 16 vCPUs (AMD EPYC, Intel Xeon).", "HSE06 single point, 4 runs (161 atoms): 423 to 945 s each on 16 vCPUs (AMD EPYC, Intel Xeon)."]}